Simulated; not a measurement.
{"material": "amorphous SiO₂/largely crystalline HfO₂ with an oxide layer of 75% Sr and 25% Li", "family": "dipole layers between amorphous silica and largely crystalline hafnia", "design": {"dopant": "Sr", "codopant": "Li", "share": 25}, "added_cations_1e14_per_cm2": {"Li": 1.81, "Sr": 5.44}, "method": "Learned potentials made this structure. NEP89 quenched the two films, and PET-MAD relaxed them, and then, with every mass set to 25 u, melted the middle of the stack at 5000 K, held it at 3200 K for 4.5 ps, cooled it to 1400 K in 9 ps and then to 100 K, and relaxed it. r²SCAN at 500 eV (PAW, Γ point, dipole correction) then relaxed it for up to 12 steps, towards 0.12 eV/Å. Atoms tagged 0 stayed where the potentials put them, and those tagged 2 moved as one body. The undoped stacks' and crystalline oxides' values were calculated beforehand in the DFT code, with the same PAW files. A threshold shift is the vacuum step of a blank, which is the same stack with a layer of HfO₂, less this stack's.", "check_against_measurements": "This method missed its check: for six elements, differences between mean shifts were 0.32 V off, where 0.25 was allowed and predicting no change gives 0.44. That supports a large change's direction, and not its size. The other quantities are unchecked. No measured shift was compared for Li. Measured with Sr alone, in other stacks: the most negative of five caps of unknown dose (Kirsch et al., Applied Physics Letters, 2008), whose shifts were 0.25 to 0.6 V in size (Sivasubramani et al., VLSI Symposium 2007).", "limits": "There is no silicon channel, gate metal or fixed charge, and the layer was put at the interface by hand. The potentials have no explicit long-range electrostatics. PET-MAD's energies favour large dipoles more than r²SCAN's do, so it probably exaggerates differences between layers. The slab's free faces can set its gap. The melt's height is fixed by an assumed volume for each oxide, which the added thickness mostly repeats.", "note": "This is one small glass. Its step scatters from glass to glass by 0.6 to 1.2 V, depending on the layer, so only the mean of many is a prediction. A state's shares are as the DFT code divides it among the atoms, and another division would give other shares.", "zero_of_the_shifts": "The blank only adds HfO₂ to HfO₂, which should shift nothing, yet its vacuum step lies 0.26 ± 0.05 V from that of the stack with no layer, for an unknown cause. So the zero of these shifts is unsure by about that much, and those from the blank were mostly more negative than the measured ones.", "threshold_shift_of_all_cells_V": {"mean": -1.219, "standard_error": 0.075, "cells": 128, "mean_from_the_stack_with_no_layer": -0.954}, "r2SCAN": {"vacuum_step_hafnia_less_silica_eV": -0.757, "slab_gap_eV": 4.326, "highest_filled_state_shares": {"Si": 0.0, "O": 0.95, "Hf": 0.05, "Sr": 0.0, "Li": 0.0}, "lowest_empty_state_shares": {"Si": 0.0, "O": 0.39, "Hf": 0.61, "Sr": 0.0, "Li": 0.0}, "threshold_shift_V": -1.175, "largest_force_left_eV_per_angstrom": 0.599, "dopants": {"Li": {"effective_coordination_number": 3.23, "oxygen_bond_angstrom": 1.927, "share_of_its_oxygens_on_Si": 1.0, "share_of_its_oxygens_on_Hf": 0.0}, "Sr": {"effective_coordination_number": 5.42, "oxygen_bond_angstrom": 2.529, "share_of_its_oxygens_on_Si": 0.57, "share_of_its_oxygens_on_Hf": 0.64}}, "Si_O_Si_bridges": 41, "oxygens_on_one_Si": 14, "O_O_bonds": 0}, "structure_from_the_learned_potentials": {"cell_angstrom": [10.5, 10.5, 29.0], "elements": "Si O O O O Si Si O O O Si O Si O O Si Si O Si Si O O O O O O O Si O O Si O O O O O O O Si O Si Si O O Si O Si O O O O Si O O O O Si O O O Si O O Si O O Si O O Si Si Si O Hf Hf O O O O O O O O Hf O Hf O O O O O Hf O Hf O Hf O O O O O Hf Hf O O Hf Hf O O O O O Hf Hf O O O O Hf Hf O O O O Hf Hf O O O O Hf Hf O O Hf Hf O Hf Hf O O O Hf O Sr O O O O Sr O Li Sr O Sr Sr O Li Sr", "tags": "000001011011011100101010101100101100001101100101011011011110000110100100221222121111112221212121122121112212111222111122122112111222222112212211111111111111111", "positions_angstrom": [[2.89, 8.423, 6.043], [7.888, 6.806, 6.391], [8.286, 2.009, 7.369], [9.665, 8.575, 5.895], [4.387, 8.602, 5.468], [7.466, 0.99, 14.307], [6.776, 9.222, 8.924], [4.202, 3.4, 10.019], [2.334, 5.468, 13.721], [8.072, 8.752, 8.06], [9.955, 3.625, 11.935], [10.044, 4.778, 10.801], [1.938, 3.24, 7.11], [7.157, 0.013, 9.933], [0.52, 3.785, 13.138], [9.034, 5.924, 10.17], [1.843, 8.073, 8.584], [3.144, 2.26, 6.63], [7.19, 7.666, 14.596], [1.388, 6.0, 6.585], [6.254, 2.164, 10.854], [4.971, 0.527, 5.878], [9.998, 2.138, 11.307], [1.742, 9.541, 5.686], [6.353, 8.118, 10.0], [8.966, 5.626, 8.579], [7.569, 5.75, 10.789], [7.785, 3.971, 14.129], [0.643, 9.047, 8.043], [0.4, 2.81, 6.806], [0.375, 1.112, 10.378], [2.182, 4.626, 6.347], [0.489, 8.249, 12.743], [8.533, 3.941, 12.667], [7.006, 9.18, 5.633], [5.868, 2.868, 6.322], [1.496, 6.551, 8.116], [10.315, 5.756, 6.287], [0.411, 8.453, 11.166], [3.852, 10.142, 14.211], [8.16, 8.385, 6.466], [6.636, 0.618, 11.364], [6.304, 9.056, 14.194], [10.125, 0.452, 6.415], [8.85, 5.644, 6.956], [1.937, 1.674, 10.478], [0.329, 9.528, 6.505], [1.77, 8.125, 10.207], [4.987, 1.571, 8.382], [8.089, 2.475, 14.677], [9.677, 7.434, 10.568], [9.874, 1.693, 7.387], [0.168, 10.08, 10.856], [4.384, 7.949, 12.814], [2.157, 7.042, 5.608], [5.352, 10.321, 11.956], [4.942, 9.377, 13.24], [2.252, 4.217, 11.31], [6.24, 4.361, 13.938], [5.635, 9.435, 7.798], [4.702, 1.822, 6.789], [6.578, 3.609, 8.684], [3.113, 8.473, 7.66], [2.154, 4.096, 12.966], [7.635, 0.772, 12.644], [1.97, 3.516, 8.695], [2.576, 3.156, 10.142], [10.328, 1.296, 8.872], [8.047, 4.34, 6.492], [5.517, 2.637, 9.472], [7.188, 3.207, 7.214], [5.518, 9.542, 6.184], [3.459, 2.132, 21.705], [10.458, 0.661, 23.098], [8.685, 7.679, 17.717], [6.954, 2.131, 21.709], [5.203, 4.619, 23.475], [5.209, 7.06, 23.525], [1.421, 8.616, 19.735], [5.21, 9.868, 23.471], [7.82, 7.112, 13.256], [1.057, 0.783, 18.48], [8.711, 0.639, 19.213], [1.566, 7.662, 17.921], [8.241, 4.91, 15.362], [5.308, 7.318, 18.399], [10.455, 4.659, 21.518], [10.453, 7.383, 21.712], [10.464, 9.91, 21.514], [6.857, 8.71, 17.807], [1.711, 9.866, 23.469], [1.79, 2.11, 17.332], [3.456, 4.66, 21.519], [5.06, 2.448, 17.777], [10.456, 2.134, 21.711], [3.489, 4.749, 19.415], [1.718, 3.631, 19.974], [3.457, 7.38, 21.715], [8.704, 4.619, 23.473], [6.8, 3.608, 17.581], [6.961, 7.379, 21.706], [6.088, 4.884, 16.047], [6.86, 4.687, 19.404], [6.167, 0.845, 18.209], [1.711, 1.807, 23.521], [3.459, 0.661, 23.096], [3.807, 1.688, 14.823], [8.702, 7.063, 23.532], [10.113, 6.368, 18.252], [4.681, 5.483, 17.44], [8.728, 3.907, 19.714], [3.463, 9.905, 21.514], [6.957, 5.913, 23.102], [8.705, 3.249, 22.0], [5.392, 8.706, 19.878], [3.616, 8.047, 17.502], [2.008, 5.91, 18.819], [5.892, 1.127, 14.696], [6.956, 0.663, 23.1], [8.706, 8.499, 21.997], [1.248, 7.574, 15.913], [1.704, 4.615, 23.473], [8.71, 9.872, 23.465], [5.264, 3.363, 19.74], [0.131, 4.634, 19.223], [1.706, 8.496, 21.997], [3.244, 3.262, 18.091], [7.211, 6.211, 18.133], [5.988, 6.872, 15.444], [5.204, 1.812, 23.528], [5.206, 3.251, 22.0], [5.21, 8.497, 21.998], [1.7, 7.058, 23.527], [6.957, 9.909, 21.517], [10.452, 5.911, 23.103], [7.03, 9.99, 19.43], [0.251, 3.425, 17.615], [1.707, 3.249, 21.998], [3.454, 5.911, 23.105], [8.663, 8.59, 19.755], [8.704, 1.812, 23.527], [6.958, 4.657, 21.518], [10.402, 10.007, 19.411], [1.746, 1.534, 15.44], [5.196, 6.521, 11.148], [3.794, 1.114, 16.856], [4.817, 3.266, 15.876], [8.452, 7.818, 15.679], [8.419, 0.129, 15.262], [0.172, 9.693, 15.021], [5.171, 5.97, 19.876], [7.154, 4.02, 11.42], [8.675, 2.072, 17.235], [10.282, 8.993, 17.615], [5.326, 9.836, 16.378], [10.269, 6.308, 14.27], [3.121, 2.883, 13.396], [7.83, 7.671, 11.48], [3.414, 7.085, 14.965]]}, "structure_after_r2SCAN": {"cell_angstrom": [10.5, 10.5, 29.0], "elements": "Si O O O O Si Si O O O Si O Si O O Si Si O Si Si O O O O O O O Si O O Si O O O O O O O Si O Si Si O O Si O Si O O O O Si O O O O Si O O O Si O O Si O O Si O O Si Si Si O Hf Hf O O O O O O O O Hf O Hf O O O O O Hf O Hf O Hf O O O O O Hf Hf O O Hf Hf O O O O O Hf Hf O O O O Hf Hf O O O O Hf Hf O O O O Hf Hf O O Hf Hf O Hf Hf O O O Hf O Sr O O O O Sr O Li Sr O Sr Sr O Li Sr", "tags": "000001011011011100101010101100101100001101100101011011011110000110100100221222121111112221212121122121112212111222111122122112111222222112212211111111111111111", "positions_angstrom": [[2.89, 8.423, 6.043], [7.888, 6.806, 6.391], [8.286, 2.009, 7.369], [9.665, 8.575, 5.895], [4.387, 8.602, 5.468], [7.274, 1.051, 14.152], [6.776, 9.222, 8.924], [4.209, 3.399, 10.033], [2.752, 5.426, 13.578], [8.072, 8.752, 8.06], [10.037, 3.718, 11.882], [10.113, 4.845, 10.733], [1.938, 3.24, 7.11], [7.196, 0.056, 9.84], [0.578, 4.045, 13.083], [9.087, 5.973, 10.135], [1.843, 8.073, 8.584], [3.144, 2.26, 6.63], [6.923, 7.763, 14.302], [1.388, 6.0, 6.585], [6.317, 2.214, 10.792], [4.971, 0.527, 5.878], [10.109, 2.206, 11.323], [1.742, 9.541, 5.686], [6.368, 8.148, 10.022], [8.966, 5.626, 8.579], [7.637, 5.758, 10.727], [7.592, 4.05, 13.841], [0.643, 9.047, 8.043], [0.4, 2.81, 6.806], [0.422, 1.148, 10.367], [2.182, 4.626, 6.347], [0.48, 8.245, 12.694], [8.58, 3.989, 12.546], [7.006, 9.18, 5.633], [5.868, 2.868, 6.322], [1.496, 6.551, 8.116], [10.315, 5.756, 6.287], [0.424, 8.489, 11.119], [3.643, 10.179, 13.874], [8.16, 8.385, 6.466], [6.631, 0.654, 11.241], [6.108, 9.18, 13.932], [10.125, 0.452, 6.415], [8.85, 5.644, 6.956], [1.987, 1.676, 10.448], [0.329, 9.528, 6.505], [1.775, 8.153, 10.196], [4.987, 1.571, 8.382], [7.813, 2.576, 14.463], [9.688, 7.5, 10.506], [9.874, 1.693, 7.387], [0.2, 10.125, 10.868], [4.233, 8.075, 12.46], [2.157, 7.042, 5.608], [5.244, 10.477, 11.711], [4.79, 9.476, 12.914], [2.177, 4.361, 11.127], [6.098, 4.445, 13.42], [5.635, 9.435, 7.798], [4.702, 1.822, 6.789], [6.578, 3.609, 8.684], [3.113, 8.473, 7.66], [2.225, 4.186, 12.767], [7.598, 0.731, 12.538], [1.97, 3.516, 8.695], [2.589, 3.174, 10.123], [10.328, 1.296, 8.872], [8.047, 4.34, 6.492], [5.505, 2.655, 9.453], [7.188, 3.207, 7.214], [5.518, 9.542, 6.184], [3.208, 2.243, 21.269], [10.207, 0.773, 22.662], [8.434, 7.777, 17.364], [6.703, 2.243, 21.273], [4.952, 4.73, 23.039], [4.958, 7.171, 23.09], [1.185, 8.789, 19.313], [4.959, 9.98, 23.035], [7.461, 7.171, 12.941], [0.566, 0.945, 17.846], [8.434, 0.75, 18.885], [1.306, 7.738, 17.567], [7.921, 5.028, 15.079], [5.073, 7.4, 18.019], [10.204, 4.771, 21.082], [10.202, 7.494, 21.276], [10.213, 10.022, 21.078], [6.61, 8.81, 17.403], [1.46, 9.977, 23.033], [1.521, 2.264, 16.854], [3.205, 4.771, 21.083], [4.791, 2.548, 17.374], [10.205, 2.245, 21.276], [3.24, 4.84, 18.992], [1.464, 3.691, 19.529], [3.206, 7.492, 21.279], [8.453, 4.73, 23.037], [6.513, 3.718, 17.155], [6.71, 7.49, 21.27], [5.75, 4.963, 15.636], [6.6, 4.77, 18.983], [5.888, 0.952, 17.832], [1.46, 1.919, 23.085], [3.208, 0.773, 22.66], [3.599, 1.713, 14.447], [8.452, 7.175, 23.096], [9.866, 6.471, 17.859], [4.441, 5.526, 17.1], [8.481, 3.982, 19.257], [3.212, 10.017, 21.078], [6.706, 6.024, 22.666], [8.454, 3.36, 21.564], [5.129, 8.818, 19.446], [3.354, 8.106, 17.117], [1.738, 6.01, 18.482], [5.684, 1.173, 14.438], [6.705, 0.775, 22.664], [8.455, 8.61, 21.561], [0.95, 7.636, 15.589], [1.453, 4.727, 23.038], [8.46, 9.983, 23.029], [4.996, 3.451, 19.316], [-0.102, 4.738, 18.809], [1.455, 8.608, 21.561], [2.98, 3.377, 17.645], [6.975, 6.327, 17.786], [5.699, 6.98, 15.116], [4.953, 1.923, 23.092], [4.955, 3.362, 21.564], [4.959, 8.608, 21.562], [1.449, 7.169, 23.091], [6.706, 10.02, 21.081], [10.201, 6.023, 22.667], [6.77, 10.097, 19.018], [0.039, 3.635, 17.134], [1.456, 3.361, 21.562], [3.203, 6.022, 22.669], [8.426, 8.705, 19.332], [8.454, 1.923, 23.091], [6.707, 4.768, 21.082], [10.126, 10.13, 18.98], [1.524, 1.666, 14.974], [5.383, 6.367, 11.402], [3.496, 1.202, 16.491], [4.548, 3.339, 15.434], [8.224, 7.896, 15.311], [8.209, 0.26, 15.173], [-0.067, 9.848, 14.798], [4.923, 6.064, 19.488], [7.274, 3.988, 11.158], [8.475, 2.233, 16.99], [10.029, 9.071, 17.228], [5.008, 9.914, 16.087], [9.99, 6.366, 14.113], [3.052, 2.797, 12.915], [7.781, 7.783, 11.237], [3.065, 7.485, 14.525]]}, "run_times": ["melt and quench of 2 cells with the learned potential PET-MAD, 64 runs (159 atoms): 2,457 to 6,247 s each on 4 vCPUs (AMD EPYC, Intel Xeon).", "r²SCAN relaxation, 128 runs (159 atoms): 148 to 805 s each on 16 vCPUs (AMD EPYC, Intel Xeon).", "HSE06 single point, 4 runs (159 atoms): 485 to 818 s each on 16 vCPUs (AMD EPYC, Intel Xeon)."]}